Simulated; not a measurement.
{"formula": "YSc3Cu4", "space_group": "P4/mmm", "property": "Bader charges", "method": {"name": "r²SCAN, with Bader's analysis of the density", "program": "our DFT code", "known_error": "In our tests on over 100 crystals, our DFT code's and VASP's mean charges of an element differed by 0.01 e in the median, and by about 0.3 e at most, in perchlorates, where our DFT code's match a calculation with all the electrons."}, "notes": ["Sites are numbered by element in the order of the structure's list, and are given only where an element's atoms differ by 0.05 e or more.", "A Bader charge is not an oxidation state: in a salt it's usually smaller, and in an alloy it also counts how the atoms share the space.", "Our own script averages the atoms' charges, and gives any maximum of the density on a bond between two like atoms of a non-metal or metalloid to those atoms.", "Electrons between the atoms, as in an electride, count as an atom's unless the density has a maximum there."], "structure": {"cell": {"a": 4.659, "c": 6.597}, "sites": [["Y", "1a", 0, 0, 0], ["Sc", "1b", 0, 0, 0.5], ["Sc", "1c", 0.5, 0.5, 0], ["Sc", "1d", 0.5, 0.5, 0.5], ["Cu", "4i", 0, 0.5, 0.2701]], "relaxed_in": "r²SCAN", "starting_structure": "a calculated one from the Alexandria database"}, "values": {"mean_charges_e": {"Y": 1.51, "Sc": 1.48, "Cu": -1.49}, "charges_of_unlike_sites_e": {"Sc1": 1.48, "Sc2": 1.45, "Sc3": 1.5}, "mean_basin_volumes_Å3": {"Y": 15.8, "Sc": 11.9, "Cu": 22.9}}, "ground_state": {"method": "r²SCAN", "program": "our DFT code", "energy_above_hull_meV_per_atom": 20, "magnetic_order": "none"}, "repeats": [{"of": "Bader's analysis", "report": ["The program critic2 divided VASP's r²SCAN density of our DFT code's structure among the atoms by Bader's method.", "Bader charges, in e, as each element's mean: Y +1.50, Sc +1.46 and Cu −1.47."]}], "run_times": {"this_property": ["Our DFT code, r²SCAN single point with Bader charges (8 atoms, 640 k-points): 25 s on 4 vCPUs (AMD EPYC)."]}}